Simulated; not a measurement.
{"formula": "KNaCuCl3", "space_group": "Cmcm", "property": "effective masses", "method": {"name": "r²SCAN without spin–orbit coupling or phonons, as the bare bands' conductivity masses, averaged over each edge's carriers at 300 K", "program": "The DFT code and BoltzTraP2 26.3.1", "known_error": "We have no test on bands as narrow as its holes', whose masses depend strongly on the functional, and whose real carriers often hop as small polarons, while in our tests the electrons' masses of 12 semiconductors were 8% off HSE06's."}, "notes": ["A carrier's mass is the harmonic mean over directions.", "The distance to the next band is the least at one k-point, among the states within 0.1 eV of the edge.", "Values are capped at 50 mₑ. A heavier mass is only rough, and the interpolation's noise can make it far too light.", "The remaining notes are on the crystal's structure and ground state.", "r²SCAN binds monovalent Cu in halides too weakly against divalent Cu and the metal, by 0.3 to 0.5 eV for each Cu atom in our tests against measurement. So it makes the real CuCl, CuBr and CuI unstable, and halides with less Cu too stable.", "r²SCAN puts Cu's and Ag's filled d levels too high, so such a compound's gap is typically 1 to 2 eV too narrow, and can close."], "structure": {"cell": {"a": 4, "b": 13.457, "c": 10.5}, "sites": [["K", "4c", 0, 0.2548, 0.25], ["Na", "4a", 0, 0, 0], ["Cu", "4c", 0, 0.5364, 0.25], ["Cl", "4c", 0, 0.9383, 0.25], ["Cl", "8f", 0, 0.367, 0.5697]], "relaxed_in": "r²SCAN", "starting_structure": "a calculated one from the Alexandria database"}, "values": {"electron_mass_mₑ": 0.43, "electron_masses_by_direction_mₑ": {"along a": 0.38, "along c": 0.45, "along b": 0.47}, "electron_density_of_states_mass_mₑ": 0.42, "effective_density_of_conduction_states_at_300_K_per_cm3": 6.9e+18, "conduction_bottom_at": "Γ", "distance_to_the_next_conduction_band_eV": 1.09, "hole_mass_mₑ": 9.1, "hole_masses_by_direction_mₑ": {"along a": 3.5, "along c": 29, "along b": "over 50"}, "hole_density_of_states_mass_mₑ": 15, "effective_density_of_valence_states_at_300_K_per_cm3": 1.4e+21, "valence_top_at": "Γ", "distance_to_the_next_valence_band_eV": 0.0}, "ground_state": {"method": "r²SCAN", "program": "dft", "energy_above_hull_meV_per_atom": 17, "magnetic_order": "none"}, "notes_on_the_results": {"notes": ["Holes, whose edge lies at Γ: 3.47 mₑ along a, 29.4 along c and 120 along b, with a harmonic mean of 9.06. Their density-of-states mass, with all bands and valleys, is 14.9 mₑ. At the edge's own wavevector, the next band lies 0.05 eV lower. Among the states within 0.1 eV of the edge, that vertical distance falls to zero."]}, "run_times": {"this_property": ["r²SCAN single point with band energies, 3 runs (12 atoms, 48 k-points): from 10 s (bands at 1 k-point) to 19 s (bands at 48 k-points) on 4 vCPUs (Intel Xeon), summing to 40 s.", "r²SCAN single point with band energies, 4 runs (12 atoms, 48 k-points): from 7 s (bands at 159 k-points) to 16 s (bands at 320 k-points) on 16 vCPUs (Intel Xeon), summing to 44 s.", "BoltzTraP2, band interpolation and Boltzmann transport (12 atoms, 7 bands, 366 irreducible k-points): 12 s on 4 vCPUs (AMD EPYC).", "Together these used 15 vCPU-minutes."]}}